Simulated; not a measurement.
{"formula": "Sr2Au3Al4Sn", "space_group": "P-4m2", "property": "relaxed structure and formation energy", "method": {"name": "r²SCAN", "program": "our DFT code", "known_error": "On alloys and other crystals with few anions or none in our tests, it missed measured formation enthalpies by 0.05 eV per atom and volumes by 1.5% on average. Its competing phases and elements may have used any of our builds. Put on one zero, their energies agreed within 0.13 meV per atom in nine of ten, but about one magnetic run in fifty ended in another state."}, "notes": ["A learned potential took the relaxation's first steps, and DFT finished it. No distortion of lower symmetry was looked for, except any that an order of spins or orbitals brings, so the crystal may be unstable against one.", "The values with spin–orbit coupling rest on a further run, with no atom moved. All the others leave it out. In our tests on six compounds, our DFT code and VASP differed by 0.01 eV per atom on average in the coupling's effect on the formation energy.", "The hull is built from a list of measured and predicted phases of these elements, in the same method. Most of those were relaxed by a learned potential and then loosely by DFT, which in a few left the potential's cell as it was.", "In our tests the cohesive energies of 22 transition metals missed by 0.4 eV per atom on average, and a compound carries its elements' errors in proportion.", "The states at the Fermi level are averaged over about 0.1 eV.", "A label such as Au1 counts that element's sites, in the structure's order.", "The formation energy is relative to fcc Sr (ferromagnetic in r²SCAN, unlike the real metal; the moments lower that metal by about 8 meV per Sr atom), fcc Au, fcc Al and grey Sn.", "Our list of phases has no other structure of this formula, so none was compared.", "r²SCAN puts grey tin, the reference for Sn, about 0.1 eV per atom too far below white tin, the metal (against the real difference in Mehl et al., arXiv:2010.07168). So a metal's formation energy can be about 0.1 eV too high for each Sn atom, as our fit to measured intermetallics also finds, with a wide scatter. That changes its energy above the hull only where elemental Sn is a competing phase."], "structure": {"cell": {"a": 4.478, "c": 10.937}, "sites": [["Sr", "2g", 0, 0.5, 0.2563], ["Au", "1a", 0, 0, 0], ["Au", "2g", 0, 0.5, 0.6229], ["Al", "1c", 0.5, 0.5, 0.5], ["Al", "1d", 0, 0, 0.5], ["Al", "2g", 0, 0.5, 0.8537], ["Sn", "1b", 0.5, 0.5, 0]], "relaxed_in": "r²SCAN", "before_relaxation": {"source": "a calculated one from the Alexandria database", "space_group": "P-4m2", "cell": {"a": 4.522, "c": 10.966}, "sites": [["Sr", "2g", 0, 0.5, 0.2547], ["Au", "1a", 0, 0, 0], ["Au", "2g", 0, 0.5, 0.6228], ["Al", "1c", 0.5, 0.5, 0.5], ["Al", "1d", 0, 0, 0.5], ["Al", "2g", 0, 0.5, 0.8548], ["Sn", "1b", 0.5, 0.5, 0]]}}, "values": {"formation_energy_eV_per_atom": -0.618, "energy_above_hull_meV_per_atom": 42, "cohesive_energy_eV_per_atom": 3.77, "band_gap_eV": 0.0, "states_at_fermi_level_per_eV_per_atom": 0.38, "unenhanced_sommerfeld_coefficient_mJ_per_K2_per_mol_of_atoms": 0.89, "density_g_per_cm3": 7.52, "volume_Å3_per_atom": 21.93, "magnetic_order": "none", "formation_energy_with_spin_orbit_eV_per_atom": -0.641, "band_gap_with_spin_orbit_eV": 0.0, "states_at_fermi_level_with_spin_orbit_per_eV_per_atom": 0.38, "dimensions_of_bonding": 3, "is_polar": false, "nearest_neighbours_Å": {"Au–Al": 2.52, "Al–Sn": 2.75, "Sr–Al": 3.39}, "neighbours": {"Sr": "8 Al (4 at 3.39 and 4 at 3.48 Å), 6 Au (4 at 3.43 and 2 at 3.59 Å) and 2 Sn at 3.59 Å", "Au1": "4 Al at 2.75 Å, 4 Sn at 3.17 Å and 4 Sr at 3.59 Å [distorted cuboctahedron]", "Au2": "5 Al (1 at 2.52 and 4 at 2.61 Å) and 4 Sr at 3.43 Å", "Al1 and Al2": "4 Au at 2.61 Å, 4 Al at 3.17 Å and 4 Sr at 3.48 Å", "Al3": "3 Au (1 at 2.52 and 2 at 2.75 Å), 2 Sn at 2.75 Å and 4 Sr at 3.39 Å", "Sn": "4 Al at 2.75 Å, 4 Au at 3.17 Å and 4 Sr at 3.59 Å [distorted cuboctahedron]"}, "lowest_mixture_of_other_formulas": [{"formula": "Sr4Au9Al13", "space_group": "P-6m2", "share_of_atoms": 0.65, "formation_energy_eV_per_atom": -0.638, "structure_is_by_analogy": true}, {"formula": "SrSn", "space_group": "Cmcm", "share_of_atoms": 0.125, "formation_energy_eV_per_atom": -0.795, "structure_is_from": "the Materials Project"}, {"formula": "AuAl2", "space_group": "Fm-3m", "share_of_atoms": 0.113, "formation_energy_eV_per_atom": -0.483, "structure_is_from": "the Materials Project"}, {"formula": "SrAuSn", "space_group": "Pnma", "share_of_atoms": 0.113, "formation_energy_eV_per_atom": -0.815, "structure_is_from": "the Materials Project"}], "energy_above_that_mixture_meV_per_atom": 42}, "notes_on_the_results": {"notes": ["No lower state came from starting with parallel spins."]}, "run_times": {"relaxation_and_ground_state": ["The learned potential PET-MAD, first guess at the structure, which DFT may not use (10 atoms): 9 s on 4 vCPUs (AMD EPYC).", "Our DFT code, r²SCAN single point, 5 runs (10 atoms): from 10 s (144 k-points, light settings) to 22 s (384 k-points) on 4 vCPUs (AMD EPYC), summing to 82 s.", "Our DFT code, r²SCAN relaxation, 2 runs (10 atoms): 12 s (384 k-points, 4 steps) and 14 s (196 k-points, 5 steps) on 16 vCPUs (AMD EPYC).", "Our DFT code, r²SCAN single point with band energies (10 atoms, 196 k-points, bands at 121 k-points): 13 s on 16 vCPUs (AMD EPYC).", "Our DFT code, r²SCAN single point with density of states (10 atoms, 147 k-points, 1,176-point k-mesh for the density of states): 10 s on 16 vCPUs (AMD EPYC).", "Our DFT code, r²SCAN+SOC single point with density of states (10 atoms, 147 k-points, 1,176-point k-mesh for the density of states): 33 s on 16 vCPUs (AMD EPYC).", "Together these used 28 vCPU-minutes."]}}